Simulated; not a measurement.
{"formula": "CrH", "space_group": "P6_3/mmc", "property": "a first look at the mean thermal expansion and, from orthorhombic up, each axis's", "method": {"name": "quasi-harmonic phonons in a learned potential, starting from the crystal as relaxed in r²SCAN", "program": "the learned potential PET-OMat", "settings": {"potential": "PET-OMat"}, "run_in": "PET-OMat", "in_general": "The potential, not DFT, relaxes the crystal, whose phonons are calculated with it pulled and pushed. Grüneisen's relation gives the expansion, at the volume of 0 K. A potential's phonons can change erratically with strain. Which axis expands most is often wrong. The potential gives the forces and stresses. Our own scripts relax the crystal and take its compliance and force constants by finite differences, phonopy interpolates those, and the scripts sum over the modes."}, "structure": {"cell": {"a": 2.814, "c": 4.538}, "sites": [["Cr", "2c", "1/3", "2/3", 0.25], ["H", "2a", 0, 0, 0]], "relaxed_in": "r²SCAN", "starting_structure": "a calculated one from the Alexandria database"}, "values": {"mean_linear_thermal_expansion_at_300_K_by_a_learned_potential_in_10⁻⁶/K": null, "mean_linear_thermal_expansion_from_300_to_1000_K_by_a_learned_potential_in_10⁻⁶/K": null, "mean_Grüneisen_parameter_at_300_K_by_a_learned_potential": null, "thermal_pressure_coefficient_at_300_K_by_a_learned_potential_in_MPa/K": null, "Reuss_bulk_modulus_at_300_K_by_a_learned_potential_in_GPa": null, "heat_capacity_at_constant_pressure_at_300_K_by_a_learned_potential_in_J/(K·mol_of_atoms)": null, "thermal_expansion_along_a_at_300_K_by_a_learned_potential_in_10⁻⁶/K": null, "thermal_expansion_along_b_at_300_K_by_a_learned_potential_in_10⁻⁶/K": null, "thermal_expansion_along_c_at_300_K_by_a_learned_potential_in_10⁻⁶/K": null}, "notes_on_the_results": {"notes": ["Thermal expansion, quasi-harmonic to first order, in the learned potential PET-OMat, which learned PBE. The potential itself relaxed the crystal, to 6.67 Å³ per atom (14% less than in r²SCAN), and every value here is for that structure, which DFT didn't relax. The expansion isn't settled, since some modes change so steeply with strain that the approximation fails by 300 K, as it does near a soft mode or in a very anharmonic crystal. Taken at face value it gives a mean linear coefficient of 7.6 × 10⁻⁶/K. The numbers that follow may be far off, and aren't counted as results. The phonons are on a dense mesh, with the crystal pulled and pushed a little. The axes are those of its cell in P6_3/mmc, with a = 2.70 and c = 4.21 Å. The values along them are very unsure: the length of our pulls alone can part two equivalent directions by 10 × 10⁻⁶/K, as it did when hcp Zr was treated as orthorhombic. It leaves out electrons, spins, defects, melting and other changes of phase, and any anharmonicity beyond the modes' shift with strain. PET-OMat takes no spins as input, and learned mostly from parallel ones.", "Structure as PET-OMat, and not DFT, relaxed it: {\"group\": \"P6_3/mmc\", \"cell\": {\"a\": 2.704, \"c\": 4.212}, \"sites\": [[\"Cr\", \"2c\", \"1/3\", \"2/3\", 0.25], [\"H\", \"2a\", 0, 0, 0]]} Neighbours: Cr has 6 H at 1.88 Å and 12 Cr (6 at 2.62 and 6 at 2.70 Å) [distorted CrH₆ trigonal prism]. H has 6 Cr at 1.88 Å.", "At 300 K the mean linear coefficient is 7.6 × 10⁻⁶/K: −14.3 across c and 51.4 along c. That is for the cell about which the crystal was pulled, since its energy at 0 K has no minimum near enough to be trusted."]}, "run_times": {"this_calculation": ["The learned potential PET-OMat, relaxation (4 atoms): 9 s on 4 vCPUs (Intel Xeon).", "The learned potential PET-OMat, relaxation, and quasi-harmonic phonons in supercells (4-atom unit cell): 45 s on 4 vCPUs (Intel Xeon).", "Together these used 3.6 vCPU-minutes."]}}